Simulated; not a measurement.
{"series": "Ru(dmpd)* + H* → Ru* + Hdmpd* (dmpd is 2,4-dimethylpentadienyl, C7H11) (Hdmpd is 2,4-dimethyl-1,3-pentadiene, C7H12), on the clean faces of conductors", "what_changes": "the face", "about": "These values are gathered from the members' own records, and the series may have further members that aren't given here. A pair of members is compared in the methods that have both. The methods disagree on it if two put it in opposite orders, each by more than any stated margin, and it's otherwise too close to tell if one is within that margin. Signs are counted likewise. A percentage is null where the mean size is within the margin. Agreement between methods doesn't show that they're right.", "quantities": [{"quantity": "the reaction's energy, in eV", "methods_and_checks": ["Plane-wave PAW DFT. rev-vdW-DF2 made the structures and vibrations, from starts that learned potentials proposed, and r²SCAN+rVV10, optB88-vdW and RPBE are single points on those structures. optB88-vdW is close kin to rev-vdW-DF2, so their agreement shows little, and RPBE has no dispersion, so it binds large fragments too weakly. A star marks what is adsorbed. Each fragment is alone in its cell on a clean face, where a film that grows is crowded and rough. Energies are electronic, with no zero-point energy unless they say so. Against 9 binding energies of H, O and small molecules on Ru, Rh and Ir, derived from measurements, the mean absolute error was 0.33 eV (29% of the mean size) in rev-vdW-DF2, 0.49 (43%) in r²SCAN+rVV10, 0.33 (29%) in optB88-vdW and 0.29 (25%) in RPBE. In rev-vdW-DF2, all of them were too strong. RPBE's error is mostly that of NH₃ and two alkanes, which it binds too weakly or not at all. In rev-vdW-DF2, 7 differences between them of over 0.2 eV (0.61 on average) were 25% off, and 100% had the right sign. So rev-vdW-DF2 missed our pass mark (0.2 eV and 25%, with differences under 50% off and 85% right in sign). Trends between faces are barely tested. No measured case had a halogen, a precursor or a large ligand, or was on Mo or a compound. In all 26 whole reactions that were checked against tabulated enthalpies (of metal halides, carbonyls and RuO₄), all four methods put the way from the gaseous precursor to the film too far uphill, by a mean 1.6 to 1.9 eV a molecule (47% to 57% of the mean size). Their spread doesn't show this error, and how it's shared among the steps is unknown."], "members": [{"member": "Ru(0001)", "rev-vdW-DF2": 0.21, "r²SCAN+rVV10": 0.27, "optB88-vdW": 0.2, "RPBE": 0.42}, {"member": "Ru(10-11)", "rev-vdW-DF2": 0.52, "r²SCAN+rVV10": 0.68, "optB88-vdW": 0.43, "RPBE": 0.36}, {"member": "Ru(10-15)", "rev-vdW-DF2": 0.39, "r²SCAN+rVV10": 0.45, "optB88-vdW": 0.33, "RPBE": 0.2}], "agreement": {"margin": 0.05, "all methods but RPBE": {"on_each_member's_sign": {"agree": 3, "disagree": 0}, "on_each_pair's_order": {"agree": 3, "disagree": 0}}, "all methods": {"on_each_member's_sign": {"agree": 3, "disagree": 0}, "on_each_pair's_order": {"agree": 1, "disagree": 2}}, "r²SCAN+rVV10 against rev-vdW-DF2": {"on_each_member's_sign": {"agree": 3, "disagree": 0}, "on_each_pair's_order": {"agree": 3, "disagree": 0}, "mean_difference": 0.0933, "mean_absolute_difference_as_percent_of_the_mean_size": 25.0, "mean_absolute_difference_in_changes_between_members_as_percent_of_their_mean_size": 32.3}, "optB88-vdW against rev-vdW-DF2": {"on_each_member's_sign": {"agree": 3, "disagree": 0}, "on_each_pair's_order": {"agree": 3, "disagree": 0}, "mean_difference": -0.0533, "mean_absolute_difference_as_percent_of_the_mean_size": 14.3, "mean_absolute_difference_in_changes_between_members_as_percent_of_their_mean_size": 25.8}, "RPBE against rev-vdW-DF2": {"on_each_member's_sign": {"agree": 3, "disagree": 0}, "on_each_pair's_order": {"agree": 1, "disagree": 2}, "mean_difference": -0.0467, "mean_absolute_difference_as_percent_of_the_mean_size": 50.0, "mean_absolute_difference_in_changes_between_members_as_percent_of_their_mean_size": 129.0}}}, {"quantity": "the barrier, as the rise from the reactants to the highest of them, the top and the products, in eV", "methods_and_checks": ["Plane-wave PAW DFT. rev-vdW-DF2 made the structures and vibrations, from starts that learned potentials proposed, and r²SCAN+rVV10, optB88-vdW and RPBE are single points on those structures. optB88-vdW is close kin to rev-vdW-DF2, so their agreement shows little, and RPBE has no dispersion, so it binds large fragments too weakly. A star marks what is adsorbed. Each fragment is alone in its cell on a clean face, where a film that grows is crowded and rough. Energies are electronic, with no zero-point energy unless they say so. Against 15 barriers of small molecules on Ru, Rh, Ir and NiAl, derived from measurements (three are those of functionals that match molecular beams, one of them RPBE), the mean absolute error was 0.41 eV (46% of the mean size) in rev-vdW-DF2, 0.50 (55%) in r²SCAN+rVV10, 0.35 (39%) in optB88-vdW and 0.16 (18%) in RPBE. On average rev-vdW-DF2 put the 7 from the gas 0.56 eV (77%) too low, the 5 splittings on the surface 0.29 eV (31%) too low and the 3 recombinations 0.28 eV (22%) too high. In rev-vdW-DF2, 29 differences between them of over 0.2 eV (0.87 on average) were 58% off, and 86% had the right sign. So rev-vdW-DF2 missed our pass mark (0.2 eV and 25%, with differences under 50% off and 85% right in sign). RPBE met it. Trends between faces are barely tested. No measured case had a halogen, a precursor or a large ligand, or was on Mo or a silicide. In all 26 whole reactions that were checked against tabulated enthalpies (of metal halides, carbonyls and RuO₄), all four methods put the way from the gaseous precursor to the film too far uphill, by a mean 1.6 to 1.9 eV a molecule (47% to 57% of the mean size). Their spread doesn't show this error, and how it's shared among the steps is unknown."], "members": [{"member": "Ru(0001)", "rev-vdW-DF2": 1.27, "r²SCAN+rVV10": 1.37, "optB88-vdW": 1.17, "RPBE": 1.57}, {"member": "Ru(10-11)", "note": "The Ru–C distance is already 2.68 Å in the minimum before this saddle, which is past what counts as a bond. ", "rev-vdW-DF2": 1.42, "r²SCAN+rVV10": 1.52, "optB88-vdW": 1.5, "RPBE": 1.57}, {"member": "Ru(10-15)", "rev-vdW-DF2": 1.29, "r²SCAN+rVV10": 1.33, "optB88-vdW": 1.32, "RPBE": 1.32}], "agreement": {"margin": 0.05, "all methods but RPBE": {"on_each_member's_sign": {"agree": 3, "disagree": 0}, "on_each_pair's_order": {"agree": 2, "disagree": 0, "too_close_to_tell": 1}}, "all methods": {"on_each_member's_sign": {"agree": 3, "disagree": 0}, "on_each_pair's_order": {"agree": 1, "disagree": 1, "too_close_to_tell": 1}}, "r²SCAN+rVV10 against rev-vdW-DF2": {"on_each_member's_sign": {"agree": 3, "disagree": 0}, "on_each_pair's_order": {"agree": 2, "disagree": 0, "too_close_to_tell": 1}, "mean_difference": 0.08, "mean_absolute_difference_as_percent_of_the_mean_size": 6.0, "mean_absolute_difference_in_changes_between_members_as_percent_of_their_mean_size": 40.0}, "optB88-vdW against rev-vdW-DF2": {"on_each_member's_sign": {"agree": 3, "disagree": 0}, "on_each_pair's_order": {"agree": 2, "disagree": 0, "too_close_to_tell": 1}, "mean_difference": 0.00333, "mean_absolute_difference_as_percent_of_the_mean_size": 5.3, "mean_absolute_difference_in_changes_between_members_as_percent_of_their_mean_size": 120.0}, "RPBE against rev-vdW-DF2": {"on_each_member's_sign": {"agree": 3, "disagree": 0}, "on_each_pair's_order": {"agree": 1, "disagree": 0, "too_close_to_tell": 2}, "mean_difference": 0.16, "mean_absolute_difference_as_percent_of_the_mean_size": 12.1, "mean_absolute_difference_in_changes_between_members_as_percent_of_their_mean_size": 180.0}}}]}